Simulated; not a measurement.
{"material": "amorphous Zn₇₁Sn₂₂In₇ oxide", "family": "amorphous oxide semiconductors", "design": {"base": "Zn", "second": "In", "second_percent": 7, "third": "Sn", "third_percent": 22, "fourth": null, "fourth_percent": 0}, "nominal_atomic_percent": {"In": 3.1, "O": 55.65, "Sn": 9.76, "Zn": 31.49}, "method": "One cell of this glass, which learned potentials quenched from the melt and DFT then relaxed. One cell's values scatter about the glass's. Springs kept the hot anions from pairing. So fast a quench leaves more disorder than a real glass has, and the composition may really crystallise or unmix. VASP then calculated the cells in r²SCAN+rVV10 at one k-point, without spin. A cell counts as relaxed if no force is over 0.15 eV/Å. A learned potential proposes how the ions follow a strain or a field, and directions in which it slides are pinned. That can leave one cell's modulus a fifth too high. The moduli are Voigt's averages, an upper bound. Neighbours are counted within 1.32 times the cation's usual distance to its three nearest anions, and their means are over the cations. The mean bond length averages each kind of bond's median. The formation energy is from the elements' crystals and molecules, whose runs had their own cutoff and k-meshes, with no correction. The electrons' responses are plain r²SCAN's. ε∞ is from our DFT code, by perturbation theory on a 3×3×3 mesh, with the cells as VASP had relaxed them. The ions' part of κ is VASP's, with Born charges from a finite field at one k-point. The spectrum is VASP's, of independent electrons on a 3×3×3 mesh, with the empty bands raised by HSE06's shift. Tauc's line is fitted where α is 30,000 to 200,000 per cm, and no gap is given where it ends well below the cells' lowest transitions. The index is at 633 nm, from our DFT code's ε∞, with that spectrum's dispersion.", "check_against_measurements": {"summary": "Against measurements on dense films and bulk glasses of oxides and oxynitrides, this method's mean error, and its root-mean-square error in a change, were: density 1% low and 5% (45 cases); Young's modulus 18% low and 21% (29 cases); index 1% high and 3% (34 cases); dielectric constant κ 3% low and 37% (76 cases); Tauc gap 13% low and 23% (31 cases, and 1 with no value). Over amorphous materials of all sorts, they were 1% high and 2% for 50 bond lengths, and 1% high and 13% for 53 coordination numbers. No formation energy or thermal conductivity was compared. Those cases had ε∞ from VASP's finite field at one k-point, so the index and κ with our DFT code's ε∞ haven't been compared with measurements.", "properties": {"density": {"bar": "met", "least_change_taken_as_resolved": "12%"}, "Young's modulus": {"bar": "missed, with an error in a change of 21% (23% among films), against a bar of 11% and 64% for predicting no change", "least_change_taken_as_resolved": "26%"}, "refractive index": {"bar": "missed, with an error in a change of 4.1% among films, against a bar of 3.5% and 19% for predicting no change", "least_change_taken_as_resolved": "7%"}, "dielectric constant κ": {"bar": "missed, with an error in a change of 37% (45% among films), against a bar of 15% and 90% for predicting no change", "least_change_taken_as_resolved": "57%"}, "mean bond length": {"bar": "missed, with an error in a change of 2.7% among films, against a bar of 2% and 22% for predicting no change", "least_change_taken_as_resolved": "4%"}, "mean coordination number": {"bar": "missed, with an error in a change of 13% (15% among films), against a bar of 10% and 69% for predicting no change", "least_change_taken_as_resolved": "17%"}}}, "atoms_in_the_cell": {"In": 2, "O": 55, "Sn": 10, "Zn": 32}, "density_g_per_cm3": 5.814, "youngs_modulus_gpa": 92.776, "mean_coordination": 4.591, "mean_bond_length_angstrom": 2.016, "formation_energy_ev_per_atom": -1.608, "static_dielectric_constant": 12.595, "refractive_index": 2.118, "bulk_modulus_gpa": 79.552, "shear_modulus_gpa": 35.529, "electronic_dielectric_constant": 4.217, "hse06_gap_between_levels_at_gamma_ev": 2.355, "failures": [], "structure_from_the_learned_potential": {"cubic_cell_side_angstrom": 10.81, "positions_angstrom": {"In": [[3.204, 10.568, 2.976], [1.668, 5.074, 9.18]], "O": [[3.767, 9.825, 7.703], [10.46, 5.726, 6.158], [1.894, 0.818, 10.315], [3.83, 9.701, 4.833], [7.812, 6.592, 3.869], [2.503, 1.402, 7.484], [6.397, 4.072, 3.534], [8.347, 1.537, 3.148], [4.984, 5.367, 1.034], [6.732, 7.733, 1.141], [5.808, 2.189, 8.222], [3.003, 1.708, 2.234], [7.08, 9.492, 7.355], [10.023, 1.734, 6.412], [3.135, 4.36, 3.077], [5.855, 0.911, 1.954], [8.679, 3.734, 5.386], [1.916, 0.741, 4.51], [1.176, 3.631, 5.402], [7.68, 2.135, 10.328], [0.014, 5.837, 2.915], [3.482, 4.633, 8.101], [5.68, 4.479, 6.112], [10.45, 1.235, 0.83], [6.491, 1.325, 5.196], [0.142, 5.977, 10.345], [2.071, 4.034, 0.21], [2.331, 8.776, 9.865], [4.004, 7.06, 6.696], [5.129, 7.48, 9.07], [8.123, 7.159, 9.676], [10.407, 8.258, 4.623], [6.938, 9.367, 3.753], [0.871, 3.464, 8.143], [4.571, 2.612, 10.769], [6.132, 4.894, 9.127], [8.329, 5.041, 0.952], [1.061, 9.662, 6.603], [1.455, 6.965, 8.022], [10.168, 0.483, 8.782], [10.292, 9.093, 10.49], [3.788, 2.815, 5.254], [0.668, 3.139, 2.561], [1.824, 7.127, 4.714], [8.832, 10.396, 5.397], [7.764, 10.256, 0.525], [7.139, 6.509, 6.72], [2.062, 6.88, 1.714], [9.493, 8.052, 2.15], [8.963, 4.195, 8.369], [1.435, 9.526, 2.149], [5.131, 10.423, 10.076], [4.819, 6.589, 3.867], [4.213, 9.013, 1.963], [9.856, 8.461, 7.521]], "Sn": [[10.179, 3.753, 6.795], [5.338, 5.943, 7.587], [9.992, 10.501, 6.987], [2.181, 2.654, 3.874], [8.58, 8.4, 0.381], [2.722, 10.721, 6.189], [0.676, 7.823, 2.981], [0.473, 7.59, 6.336], [5.989, 1.284, 10.784], [7.371, 5.182, 5.19]], "Zn": [[6.083, 6.419, 10.461], [2.604, 3.279, 6.836], [8.047, 7.839, 7.782], [9.095, 5.364, 9.937], [6.194, 7.68, 3.105], [2.781, 8.44, 0.812], [8.982, 6.063, 2.406], [6.651, 4.722, 1.729], [0.494, 7.861, 9.502], [3.172, 10.623, 9.386], [3.731, 7.753, 4.971], [0.93, 5.152, 1.32], [5.638, 9.286, 0.748], [7.521, 10.715, 2.466], [7.363, 3.259, 8.692], [1.506, 2.196, 0.856], [8.654, 8.65, 4.198], [9.897, 2.163, 2.409], [6.385, 2.134, 3.404], [3.75, 6.207, 2.308], [4.621, 3.488, 9.119], [8.558, 1.636, 5.111], [0.652, 10.392, 0.492], [3.219, 7.933, 8.276], [3.752, 3.684, 1.287], [0.964, 1.579, 8.749], [5.413, 2.383, 6.375], [6.785, 10.241, 5.623], [9.083, 0.809, 10.344], [5.565, 9.361, 8.384], [4.58, 4.536, 4.407], [0.814, 5.293, 4.565]]}}, "structure_relaxed_by_dft": {"cubic_cell_side_angstrom": 10.782, "positions_angstrom": {"In": [[3.256, 10.556, 2.946], [1.671, 5.073, 9.168]], "O": [[3.778, 9.8, 7.664], [10.432, 5.716, 6.116], [1.879, 0.825, 10.286], [3.877, 9.705, 4.81], [7.811, 6.581, 3.874], [2.51, 1.402, 7.476], [6.372, 4.064, 3.532], [8.297, 1.54, 3.134], [4.962, 5.348, 1.038], [6.726, 7.684, 1.143], [5.798, 2.153, 8.216], [2.991, 1.719, 2.215], [7.094, 9.491, 7.354], [10.022, 1.725, 6.38], [3.101, 4.366, 3.091], [5.79, 0.886, 1.983], [8.653, 3.715, 5.364], [1.913, 0.724, 4.483], [1.177, 3.621, 5.395], [7.649, 2.146, 10.348], [0.021, 5.842, 2.909], [3.484, 4.62, 8.091], [5.662, 4.453, 6.112], [10.404, 1.246, 0.834], [6.467, 1.308, 5.193], [0.135, 5.975, 10.321], [2.07, 4.032, 0.21], [2.304, 8.773, 9.815], [3.988, 7.032, 6.675], [5.115, 7.462, 9.064], [8.099, 7.135, 9.652], [10.4, 8.269, 4.613], [6.908, 9.331, 3.742], [0.872, 3.47, 8.127], [4.557, 2.589, 10.759], [6.127, 4.867, 9.11], [8.32, 4.998, 0.951], [1.08, 9.641, 6.586], [1.457, 6.927, 7.996], [10.125, 0.481, 8.751], [10.254, 9.083, 10.468], [3.778, 2.781, 5.234], [0.647, 3.148, 2.564], [1.844, 7.123, 4.691], [8.808, 10.359, 5.37], [7.712, 10.228, 0.519], [7.107, 6.502, 6.7], [2.056, 6.877, 1.69], [9.466, 8.043, 2.154], [8.946, 4.168, 8.335], [1.455, 9.524, 2.138], [5.099, 10.388, 10.053], [4.819, 6.556, 3.873], [4.21, 8.951, 1.958], [9.853, 8.434, 7.514]], "Sn": [[10.167, 3.746, 6.756], [5.316, 5.92, 7.58], [9.975, 10.47, 6.953], [2.163, 2.639, 3.862], [8.556, 8.376, 0.385], [2.735, 10.708, 6.161], [0.68, 7.825, 2.964], [0.49, 7.567, 6.31], [5.97, 1.257, 0.003], [7.344, 5.166, 5.18]], "Zn": [[6.087, 6.384, 10.439], [2.604, 3.278, 6.83], [8.04, 7.814, 7.762], [9.074, 5.336, 9.902], [6.181, 7.644, 3.089], [2.761, 8.442, 0.786], [8.961, 6.032, 2.406], [6.628, 4.68, 1.712], [0.466, 7.86, 9.443], [3.163, 10.623, 9.34], [3.754, 7.761, 4.957], [0.92, 5.152, 1.313], [5.611, 9.208, 0.71], [7.489, 10.682, 2.471], [7.348, 3.235, 8.685], [1.477, 2.204, 0.844], [8.631, 8.608, 4.187], [9.836, 2.195, 2.396], [6.334, 2.126, 3.412], [3.733, 6.209, 2.312], [4.612, 3.461, 9.11], [8.529, 1.631, 5.101], [0.641, 10.379, 0.496], [3.209, 7.922, 8.252], [3.741, 3.672, 1.299], [0.947, 1.587, 8.723], [5.394, 2.366, 6.372], [6.757, 10.194, 5.601], [9.05, 0.81, 10.31], [5.563, 9.342, 8.365], [4.549, 4.53, 4.415], [0.856, 5.283, 4.533]]}}, "run_times": ["r²SCAN response to a field in our DFT code, 4 runs (97 to 104 atoms): 26 to 35 s each on one H100."]}